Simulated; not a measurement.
{"formula": "Rb3VO3S", "space_group": "P2_1/m", "property": "band gap under pressure", "method": {"name": "r²SCAN, from cells of slightly less and more volume with the shape and atoms relaxed, at 0 K", "program": "dft", "known_error": "In our tests of r²SCAN on nine mostly stiff crystals without moments, the gap's dE/d ln V was on average 1.0 eV from the measured one and its dE/dP 7 meV per GPa, though a soft crystal's error per GPa can be many times that."}, "notes": ["The remaining notes are on the crystal's structure and ground state.", "In a chromate or an alkali metal's vanadate, the gap in r²SCAN can be too wide, as four were by 15 to 23% in our tests."], "caution": "Some of these results are doubtful; see the notes after them.", "structure": {"cell": {"a": 6.725, "b": 6.073, "c": 9.164, "beta": 101.48}, "sites": [["Rb", "2e", 0.1806, 0.25, 0.0312], ["Rb", "2e", 0.2449, 0.25, 0.509], ["Rb", "2e", 0.7072, 0.25, 0.2272], ["V", "2e", 0.8067, 0.25, 0.7076], ["O", "2e", 0.692, 0.25, 0.5262], ["O", "4f", 0.0466, 0.5234, 0.2521], ["S", "2e", 0.5729, 0.25, 0.8515]], "relaxed_in": "r²SCAN", "starting_structure": "a guess, made by putting other elements into another crystal's structure, and relaxing or resizing it with learned potentials"}, "values": {"gap_slope_with_pressure_meV_per_GPa": 28.3, "gap_slope_with_log_volume_eV": -0.67, "least_direct_gap_slope_with_log_volume_eV": -0.55, "hydrostatic_bulk_modulus_GPa": 23.5}, "ground_state": {"method": "r²SCAN", "program": "dft", "energy_above_hull_meV_per_atom": 0, "band_gap_eV": 3.46, "magnetic_order": "none"}, "notes_on_the_results": {"notes": ["With 2% less and more volume (steps of 0.02 in ln V), and the shape and atoms relaxed, the pressure changes by +0.51 and −0.43 GPa, which is a bulk modulus of 23.5 GPa. Each 1% of volume changes a by 0.60%, b by 0.30% and c by 0.15%, and the angles too.", "The r²SCAN gap changes by +13 meV when squeezed and by −14 meV when stretched, so dE/d ln V is −0.67 eV and dE/dP is 28.3 meV per GPa.", "The least direct gap changes by +10 meV when squeezed and by −12 meV when stretched, so its dE/d ln V is −0.55 eV and its dE/dP is 23.4 meV per GPa.", "A slope of under 1 eV in the volume is within the method's error, so even its sign is unsure."]}, "run_times": {"this_property": ["r²SCAN relaxation in a fixed cell, 9 runs (16 atoms, 96 k-points): from 10 s (2 steps) to 40 s (5 steps) on 16 vCPUs (Intel Xeon), summing to 2.9 min.", "r²SCAN single point with band energies, 3 runs (16 atoms, bands at 50 k-points): from 13 s (24 k-points) to 17 s (30 k-points) on 16 vCPUs (Intel Xeon), summing to 45 s.", "Together these used 58 vCPU-minutes."]}}